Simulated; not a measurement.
{"formula": "Ag2HgSiTe4", "space_group": "I-42m", "property": "surface energy and band edges", "of": {"face": "(1 1 2)", "terminations": ["half a plane of Te, with Ag2HgSi at 2.53 Å beneath it as cut", "half a plane of Te, with 2 Te at 0.21 Å beneath it as cut"]}, "method": {"name": "r²SCAN+rVV10 on a slab", "program": "dft"}, "notes": ["The cut leaves half of one plane on each side, and a face that ends in a whole plane can have very different values.", "The cut breaks 4.4 Ag–Te (2.75 Å), 2.2 Hg–Te (2.87 Å) and 0.7 Si–Te (2.53 Å) bonds per nm², for the two new faces together.", "The slab's two sides differ, so its energy and stress are their means, and any pair of numbers is in the order of the terminations.", "The slab is bare and stoichiometric. A learned potential (PET-OMat) chose its cut.", "The values leave out spin–orbit coupling.", "The remaining notes are on the crystal's structure and ground state.", "r²SCAN+rVV10 puts Cu's and Ag's filled d levels too high, so such a compound's gap is typically 0.6 to 1.1 eV too narrow, and can close.", "With spin–orbit coupling a gap in r²SCAN+rVV10 is usually too narrow, so it needn't be nearer the real one than the gap without."], "caution": "Some of these results are doubtful; see the notes after them.", "structure": {"cell": {"a": 6.278, "c": 12.58}, "sites": [["Ag", "4d", 0, 0.5, 0.25], ["Hg", "2a", 0, 0, 0], ["Si", "2b", 0, 0, 0.5], ["Te", "8i", 0.2271, 0.2271, 0.378]], "relaxed_in": "r²SCAN+rVV10", "starting_structure": "a calculated one, made by putting other elements into a structure from the Materials Project or the Crystallography Open Database and relaxing it with the learned potential PET-OMat", "slab": {"atoms": 80, "thickness_A": 18.1, "surface_cell": {"a": 8.88, "b": 15.4, "gamma": 90.0}}}, "values": {"mean_surface_energy_J_per_m2": null, "ionisation_energy_eV": null, "electron_affinity_eV": null}, "ground_state": {"method": "r²SCAN+rVV10", "program": "dft", "energy_above_hull_meV_per_atom": 15, "magnetic_order": "none"}, "notes_on_the_results": {"notes": ["As cut, the slab seems to have an electric field inside, from a polar cut or from charge that passes between its sides, and it wasn't relaxed. Another termination of this face needn't have one. Such a field tilts a slab's levels, and makes its energy depend on its thickness. So its figures are unreliable, and none is given as a value."], "on_the_method": {"known_error": "None applies, since it gives no value."}}, "run_times": {"this_property": ["The learned potential PET-OMat, first guess at the structure, which DFT may not use (8 atoms): 7 s on 4 vCPUs (Intel Xeon).", "The learned potential PET-OMat, screening and relaxations of candidate slabs, 3 runs (at most 128 atoms): from 40 s (1 face) to 6.9 min (13 faces) on 16 vCPUs, summing to 9.0 min.", "r²SCAN+rVV10 relaxation in a fixed cell, 5 runs (cell with vacuum): from 28 s (24 atoms, 16 k-points, 5 steps) to 1.9 min (48 atoms, 8 k-points, 7 steps) on 16 vCPUs (AMD EPYC), summing to 5.6 min.", "r²SCAN+rVV10 single point, 11 runs: from 24 s (32 atoms, 25 k-points, cell with vacuum) to 6.0 min (80 atoms, 28 k-points, cell with vacuum) on 16 vCPUs (AMD EPYC), summing to 19 min.", "r²SCAN+rVV10 single point, 6 runs: from 31 s (8 atoms, 160 k-points) to 48 s (16 atoms, 80 k-points) on 4 vCPUs, summing to 4.1 min.", "r²SCAN+rVV10 single point with band energies, 2 runs (bands at 16 k-points, cell with vacuum): 51 s (32 atoms, 25 k-points) and 2.3 min (40 atoms, 16 k-points) on 16 vCPUs (AMD EPYC).", "r²SCAN+rVV10 single point with band energies (8 atoms, 75 k-points, bands at 1 k-point): 9 s on 4 vCPUs (AMD EPYC).", "HSE06 single point with band energies, 2 runs (8 atoms, 75 k-points): 30 s (bands at 3 k-points) and 41 s (bands at 2 k-points) on 16 vCPUs (AMD EPYC).", "HSE06 single point, 3 runs: from 1.7 min (8 atoms, 75 k-points) to 20 min (24 atoms, 6 k-points, cell with vacuum) on 16 vCPUs, summing to 32 min.", "Together these used 19 vCPU-hours.", "These runs were for 4 cuts of its faces together."]}}